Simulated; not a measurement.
{"formula": "Tl2PbTcCl8", "space_group": "P-1", "property": "refractive index and optical absorption", "method": {"name": "r²SCAN+rVV10 by independent particles, moved to HSE06's gap, without excitons, local fields, phonons or spin–orbit coupling", "program": "dft", "known_error": "We have no test on magnets, and in our tests on 54 other crystals with direct gaps over 1.2 eV, it missed the refractive index measured below the gap by 3% on average."}, "notes": ["Spin–orbit coupling, which is left out, may change the gap and this spectrum.", "The onsets share the error of HSE06's gap. In our one test on a magnet of a 4d or 5d metal HSE06's gap was about 2 eV wider than the measured one, and in 44 magnetic insulators of 3d metals it missed by 0.7 eV on average.", "The remaining notes are on the crystal's structure and ground state.", "Without a U, the gap in r²SCAN+rVV10 of a compound with moments on an open d shell can be several times too narrow.", "r²SCAN+rVV10 can choose the wrong magnetic order, or give one to a crystal that really has none."], "caution": "The crystal's structure or ground state is in some doubt; see the notes after the results.", "values": {"refractive_index_at_long_wavelengths": 2.15, "electronic_permittivity": 4.63, "refractive_index_at_589_nm": 2.36, "refractive_index_at_589_nm_by_polarisation": {"at 34° from a": 2.18, "at 33° from b": 2.43, "at 27° from c": 2.45}, "birefringence_at_long_wavelengths": 0.177, "birefringence_at_589_nm": 0.272, "abbe_number": null, "onset_of_direct_absorption_at_1_per_μm_eV": 2.32, "onset_above_band_gap_eV": 0.02, "onset_of_direct_absorption_at_10_per_μm_eV": 2.56, "direct_absorption_at_589_nm_per_μm": 0, "efficiency_of_an_ideal_solar_cell_0.5_μm_thick_by_direct_absorption_percent": 15.7}, "structure": {"cell": {"a": 6.401, "b": 6.705, "c": 8.227, "alpha": 78.41, "beta": 75.88, "gamma": 87.32}, "sites": [["Tl", "2i", 0.4297, 0.4816, 0.2872], ["Pb", "1a", 0, 0, 0], ["Tc", "1b", 0, 0, 0.5], ["Cl", "2i", 0.1047, 0.6682, 0.593], ["Cl", "2i", 0.2411, 0.1227, 0.6377], ["Cl", "2i", 0.2745, 0.0353, 0.2415], ["Cl", "2i", 0.2347, 0.6383, 0.0024]], "relaxed_in": "r²SCAN+rVV10", "starting_structure": "a calculated one from the Alexandria database"}, "ground_state": {"method": "r²SCAN+rVV10", "program": "dft", "energy_above_hull_meV_per_atom": 103, "magnetic_order": "antiferromagnetic"}, "notes_on_the_results": {"notes": ["Every transition is moved up by 0.76 eV, which makes the least direct gap 2.32 eV, as in HSE06. That is also its band gap, to within 0.02 eV.", "The transition across r²SCAN+rVV10's least direct gap is weak: its Kane energy 2|p|²/m is 0.03 eV, as a mean over polarisations. No transition at that point up to 3.0 eV higher has a mean Kane energy of 1 eV.", "The polarisations' onsets lie close together: their spread, from where one reaches 1 per μm to where all do, is 0.06 eV.", "Up to 9 eV, the mean ε₂, smoothed by 0.1 eV, has peaks of 2.3 at 2.7 eV, 2.3 at 3.8 eV and 7.1 at 6.5 eV.", "The mean index rises by 0.3359 from 656 to 486 nm, for an Abbe number of 4.0, which doesn't count, since the crystal absorbs at or near those wavelengths.", "Sunlight (AM1.5G) offers 9.0 mA/cm² above the band gap of 2.30 eV, of which a film 500 nm thick on a mirror, with no reflection at its front, absorbs 8.5. With only the radiative loss of a perfect absorber with that gap, a film's efficiency would be 15.7%.", "In a magnet one shift for all transitions is crude, and those within an ion's own shell, which colour many such crystals, are missing. With Tl and Pb, spin–orbit coupling could lower the edge by anything from almost nothing to about 1.2 eV, and no value from this spectrum is corrected for that. If p, d or f levels of Tl and Pb form a band edge, spin–orbit coupling mixes them, which can brighten a weak or forbidden transition, though not one that parity forbids.", "The remaining notes are on the crystal's structure and ground state.", "The crystal's relaxation moved far from the starting structure."]}, "run_times": {"this_property": ["HSE06 single point with band energies (24 atoms, 18 k-points, bands at 8 k-points, spin-polarised): 88 s on 32 vCPUs (Intel Xeon).", "r²SCAN+rVV10 single point with independent-particle optics (24 atoms, 60 k-points, 240 bands, k·p interpolation between the k-points, spin-polarised): 3.8 min on 16 vCPUs (Intel Xeon).", "r²SCAN+rVV10 single point with independent-particle optics (24 atoms, 60 k-points, 1 k-point for the optics, 54 empty bands, spin-polarised): 3.3 min on 16 vCPUs (Intel Xeon).", "Together these used 2.7 vCPU-hours."]}}